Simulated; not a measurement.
{"property": "core-level binding energies and their shifts (XPS)", "surface": "bare Ru(0001)", "species": "Ru(dmbd)(CO)3 (tricarbonyl(2,3-dimethylbutadiene)ruthenium), adsorbed whole. Its Ru is bonded to 3 Ru of the surface; 3 of its C are each bonded to 3 Ru of the surface; 3 of its O are each bonded to 1 Ru of the surface.", "structure_from": "r²SCAN+rVV10 in our DFT code relaxed it, after a search with a learned potential. It's the lowest structure found in which the adsorbate stays whole, but the search also met a lower product of a reaction. In that functional it lies at -4.14 eV from the clean slab and the free adsorbate.", "series": ["Core levels after adsorption of compounds of Ru on bare Ru(0001), changing the ligands", "Core levels after adsorption of Ru(dmbd)(CO)3 on the close-packed faces of bare metals, changing the metal", "Core levels after adsorption of Ru(dmbd)(CO)3 on the metals, nitrides and oxides that meet in selective deposition, changing the surface", "Core levels after adsorption of Ru(dmbd)(CO)3 on Ru(0001), changing how the surface is ended"], "slab": "The slab was cut from the bulk crystal, with 4 atomic layers. The lowest 2 are held at the bulk's places. Here its cell has 65 Ru, 9 C, 10 H and 3 O in all, on 1.01 nm², which makes 0.99 of the added species per nm².", "definition": "A binding energy is the energy that takes one electron out of that atom's core shell, with the other electrons relaxed and the nuclei held, as in the main line of an X-ray photoelectron spectrum (XPS). It counts from the Fermi level. For a shift from a gas, the clean face's work function is added. A shift is this line less the other, so that a positive one is a higher binding energy. Its initial-state part is the change in the depth of the shell's Kohn–Sham level without a hole, and its final-state part is the rest, which is negative where the hole is better screened. Satellites, multiplets and vibrations are left out.", "method": "Plane-wave PAW DFT in VASP 6.6.1, in r²SCAN, RPBE and PBEsol, all on that one structure, with a cutoff of 450 eV, real-space projectors, Gaussian smearing of 0.15 eV, a shifted 3×3 mesh, and the Coulomb kernel cut off across the vacuum. The PAW files are Ru, C, H and O. Each energy is the difference of two self-consistent total energies, with and without the hole (ΔSCF). The hole is spherical and has no spin, and the rest of the core is frozen. The runs have no spin. The electron goes to the Fermi level. Our own classical correction, for a charge and its mirror image with the calculated dipole, takes out the repulsion of the hole's periodic images. Charges are Bader's, from critic2, and count the hole's own. They're only a rough guide to a shift, since a hole makes its atom's basin swell, and the border between two atoms of one element moves easily. So a species' gain of Bader electrons overstates what the hole draws from the slab, most of all where its atom is bonded to the surface. A bond here is a distance within about 0.4 Å of the sum of two covalent radii.", "scale": "The calculation gives only differences, so each functional is made to match one measured line of each element, which no shift depends on: Ru 3d5/2 at 280 eV from the Fermi level in ruthenium (as given by the X-Ray Data Booklet); O 1s at 539.9 eV in H2O gas (as given by Ozaki et al., 2016); C 1s at 290.84 eV in CH4 gas (as given by Wang and Chong, 2025).", "known_errors": "Our lab check was on faces of metals, clean and with atoms or small molecules. r²SCAN missed 19 measured shifts of the substrate's own top atoms by 0.07 eV on average, or 20% of their mean size (RPBE by 0.06 eV and PBEsol by 0.06 eV), and by 0.1 at most, and had the right sign in 15 of the 15 of 0.2 eV or more. It missed 34 binding energies by 0.20 eV on average, or 0.05% (RPBE by 0.26 eV and PBEsol by 0.27 eV), and by 0.7 at most. In a change of those from one species or surface to another it missed by 0.29 eV, or 23% of the changes' mean size. That met our own marks. It had no case like this one, with such a species on this sort of substrate, so these values' errors may be larger. A transition metal's own line in a compound is less sure: r²SCAN missed 6 measured shifts of Ti, Cr, Fe and Co between gases by 0.45 eV on average, or 18% (HSE06 by 0.30 eV). On the molecules by which we chose the PAW files, r²SCAN's shifts differed on average from those of all-electron PySCF, whose whole core relaxes, by 0.34 eV for Ru (5%; 3 molecules; 0.07 eV in the final-state part alone), 0.03 eV for O (2%; 8 molecules; 0.05 eV in the final-state part alone) and 0.05 eV for C (1%; 10 molecules; 0.03 eV in the final-state part alone). In tests on Al, Cu or Ru, a line moved by 0.02 eV on average and 0.07 at most with the holes twice as far apart, at the same coverage (6 holes, in PBEsol); by 0.01 eV on average and 0.02 at most with a finer k-mesh (6 holes, in PBEsol); by 0.04 eV on average and 0.14 at most with a cutoff of 600 eV and exact projectors (6 holes, in r²SCAN). At the top of a tall species the holes' distance moved one by 0.11 eV. No thicker slab of a metal was tested. No shift of a surface species from a free molecule was checked against measurements, and such a one also has the error of the face's vacuum level. The lines are for this coverage, and include the field of the species in the other cells. In three PBEsol tests outside metals, a quarter of the coverage moved a line by 0.14 to 0.37 eV, or 14 to 27% of the species' change to the vacuum level. A line also depends on its structure: bonds 0.02 Å shorter moved one molecule's Hf 4f by 0.22 eV.", "substrate": {"about": "Its own lines are of a hole in a supercell of 96 atoms of the bulk crystal, at the slab's calculated lattice. The scales' crystals have lattices of their own, so even a pure metal's line can differ a little from the one that sets its scale.", "binding_energy_eV": {"Ru 3d5/2": {"r²SCAN": 279.99, "RPBE": 280.0, "PBEsol": 279.99}}, "clean_face's_work_function_eV": {"r²SCAN": 5.05, "RPBE": 4.87, "PBEsol": 5.17}, "work_function_with_the_species_in_r²SCAN_eV": 4.1}, "lines": [{"line": "Ru 3d5/2", "atom": "Ru1", "which_is": "Ru in Ru(dmbd)(CO)3, bonded to 7 C, and to 3 Ru of the surface", "atoms_like_it_with_itself": 1, "bond_lengths_ang": {"C": "1.95 to 2.23", "surface Ru": [2.76, 2.76, 2.76]}, "height_over_the_clean_face's_outermost_heavy_atom_ang": 2.4, "binding_energy_eV": {"r²SCAN": 280.61, "RPBE": 280.59, "PBEsol": 280.51}, "shifts": [{"from": "the substrate's own line", "eV": {"r²SCAN": 0.62, "RPBE": 0.59, "PBEsol": 0.51}, "initial-state_part_in_r²SCAN_eV": 0.1, "final-state_part_in_r²SCAN_eV": 0.52}, {"from": "free Ru(dmbd)(CO)3's Ru bonded to 7 C", "eV": {"r²SCAN": -1.75, "RPBE": -1.75, "PBEsol": -1.54}, "initial-state_part_in_r²SCAN_eV": 0.65, "final-state_part_in_r²SCAN_eV": -2.4}], "in_r²SCAN": {"bader_charge_without_and_with_the_hole_e": [0.68, 0.28], "species'_gain_of_bader_electrons_with_the_hole": 0.93, "correction_for_the_hole's_images_already_included_eV": -0.01}}, {"line": "O 1s", "atom": "O2", "which_is": "O in Ru(dmbd)(CO)3, bonded to C, and to Ru of the surface", "atoms_like_it_with_itself": 3, "bond_lengths_ang": {"C": [1.25], "surface Ru": [2.13]}, "height_over_the_clean_face's_outermost_heavy_atom_ang": 2.1, "binding_energy_eV": {"r²SCAN": 530.9, "RPBE": 530.9, "PBEsol": 531.06}, "shifts": [{"from": "free Ru(dmbd)(CO)3's O bonded to C", "eV": {"r²SCAN": -3.22, "RPBE": -3.21, "PBEsol": -2.95}, "initial-state_part_in_r²SCAN_eV": -0.19, "final-state_part_in_r²SCAN_eV": -3.03}], "in_r²SCAN": {"bader_charge_without_and_with_the_hole_e": [-1.13, -0.75], "species'_gain_of_bader_electrons_with_the_hole": 0.85, "range_of_the_like_atoms'_initial-state_shifts_from_this_one_eV": [0.0, 0.08], "correction_for_the_hole's_images_already_included_eV": 0.0}}, {"line": "C 1s", "atom": "C3", "which_is": "C in Ru(dmbd)(CO)3, bonded to O and Ru, and to 3 Ru of the surface", "atoms_like_it_with_itself": 3, "bond_lengths_ang": {"O": [1.25], "Ru": [2.0], "surface Ru": [2.14, 2.2, 2.28]}, "height_over_the_clean_face's_outermost_heavy_atom_ang": 1.6, "binding_energy_eV": {"r²SCAN": 285.35, "RPBE": 285.35, "PBEsol": 285.55}, "shifts": [{"from": "free Ru(dmbd)(CO)3's C bonded to O and Ru", "eV": {"r²SCAN": -2.61, "RPBE": -2.48, "PBEsol": -2.27}, "initial-state_part_in_r²SCAN_eV": 0.55, "final-state_part_in_r²SCAN_eV": -3.16}], "in_r²SCAN": {"bader_charge_without_and_with_the_hole_e": [0.43, -0.26], "species'_gain_of_bader_electrons_with_the_hole": 1.07, "range_of_the_like_atoms'_initial-state_shifts_from_this_one_eV": [0.0, 0.13], "correction_for_the_hole's_images_already_included_eV": 0.0}}, {"line": "C 1s", "atom": "C4", "which_is": "C in Ru(dmbd)(CO)3, bonded to 2 H, C and Ru", "atoms_like_it_with_itself": 2, "bond_lengths_ang": {"H": [1.08, 1.09], "C": [1.43], "Ru": [2.21]}, "height_over_the_clean_face's_outermost_heavy_atom_ang": 4.0, "doubt": "The hole draws much of an electron from the slab, although it lies over 4 Å above the surface. That state may be weak in a spectrum, whose main line would then lie higher.", "binding_energy_eV": {"r²SCAN": 283.68, "RPBE": 283.75, "PBEsol": 283.81}, "shifts": [{"from": "free Ru(dmbd)(CO)3's C bonded to 2 H, C and Ru", "eV": {"r²SCAN": -1.1, "RPBE": -1.14, "PBEsol": -0.97}, "initial-state_part_in_r²SCAN_eV": 0.87, "final-state_part_in_r²SCAN_eV": -1.97}], "in_r²SCAN": {"bader_charge_without_and_with_the_hole_e": [-0.18, -1.19], "species'_gain_of_bader_electrons_with_the_hole": 0.8, "correction_for_the_hole's_images_already_included_eV": -0.05}}, {"line": "C 1s", "atom": "C5", "which_is": "C in Ru(dmbd)(CO)3, bonded to 3 C and Ru", "atoms_like_it_with_itself": 2, "bond_lengths_ang": {"C": [1.43, 1.43, 1.5], "Ru": [2.23]}, "height_over_the_clean_face's_outermost_heavy_atom_ang": 4.5, "doubt": "The hole draws much of an electron from the slab, although it lies over 4 Å above the surface. That state may be weak in a spectrum, whose main line would then lie higher.", "binding_energy_eV": {"r²SCAN": 284.8, "RPBE": 284.81, "PBEsol": 284.92}, "shifts": [{"from": "free Ru(dmbd)(CO)3's C bonded to 3 C and Ru", "eV": {"r²SCAN": -1.17, "RPBE": -1.22, "PBEsol": -1.05}, "initial-state_part_in_r²SCAN_eV": 0.74, "final-state_part_in_r²SCAN_eV": -1.91}], "in_r²SCAN": {"bader_charge_without_and_with_the_hole_e": [-0.11, -1.2], "species'_gain_of_bader_electrons_with_the_hole": 0.83, "correction_for_the_hole's_images_already_included_eV": -0.05}}, {"line": "C 1s", "atom": "C6", "which_is": "C in Ru(dmbd)(CO)3, bonded to 3 H and C", "atoms_like_it_with_itself": 2, "bond_lengths_ang": {"H": [1.09, 1.09, 1.1], "C": [1.5]}, "height_over_the_clean_face's_outermost_heavy_atom_ang": 4.8, "doubt": "With a hole in every cell the work function is under 2 eV, so the species probably draws too many electrons. In one such test, putting the holes twice as far apart cut those by 30%, and the line by 0.11 eV. The hole draws much of an electron from the slab, although it lies over 4 Å above the surface. That state may be weak in a spectrum, whose main line would then lie higher.", "binding_energy_eV": {"r²SCAN": 284.97, "RPBE": 285.03, "PBEsol": 284.95}, "shifts": [{"from": "free Ru(dmbd)(CO)3's C bonded to 3 H and C", "eV": {"r²SCAN": -0.91, "RPBE": -0.93, "PBEsol": -0.79}, "initial-state_part_in_r²SCAN_eV": 0.54, "final-state_part_in_r²SCAN_eV": -1.45}], "in_r²SCAN": {"bader_charge_without_and_with_the_hole_e": [0.0, -1.12], "species'_gain_of_bader_electrons_with_the_hole": 0.72, "correction_for_the_hole's_images_already_included_eV": -0.2}}, {"line": "Ru 3d5/2", "atom": "Ru7", "which_is": "surface Ru bonded to 9 Ru, and to 2 C and Ru of the species", "atoms_like_it_with_itself": 3, "bond_lengths_ang": {"Ru": "2.68 to 2.80", "species C": [2.29, 2.3], "species Ru": [2.76]}, "height_over_the_clean_face's_outermost_heavy_atom_ang": 0.2, "binding_energy_eV": {"r²SCAN": 279.69, "RPBE": 279.71, "PBEsol": 279.73}, "shifts": [{"from": "the substrate's own line", "eV": {"r²SCAN": -0.31, "RPBE": -0.28, "PBEsol": -0.26}, "initial-state_part_in_r²SCAN_eV": -0.27, "final-state_part_in_r²SCAN_eV": -0.04}], "in_r²SCAN": {"bader_charge_without_and_with_the_hole_e": [0.12, -0.17], "range_of_the_like_atoms'_initial-state_shifts_from_this_one_eV": [-0.01, 0.06], "correction_for_the_hole's_images_already_included_eV": 0.0}}, {"line": "Ru 3d5/2", "atom": "Ru8", "which_is": "surface Ru bonded to 9 Ru, and to O and C of the species", "atoms_like_it_with_itself": 3, "bond_lengths_ang": {"Ru": "2.55 to 2.77", "species O": [2.13], "species C": [2.14]}, "height_over_the_clean_face's_outermost_heavy_atom_ang": 0.0, "binding_energy_eV": {"r²SCAN": 279.94, "RPBE": 279.94, "PBEsol": 279.95}, "shifts": [{"from": "the substrate's own line", "eV": {"r²SCAN": -0.05, "RPBE": -0.05, "PBEsol": -0.04}, "initial-state_part_in_r²SCAN_eV": -0.06, "final-state_part_in_r²SCAN_eV": 0.01}], "in_r²SCAN": {"bader_charge_without_and_with_the_hole_e": [0.19, -0.12], "correction_for_the_hole's_images_already_included_eV": 0.0}}], "agreement_of_the_functionals": {"shifts_whose_sign_they_agree_on": 8, "shifts_whose_sign_they_disagree_on": 0, "other_shifts_within_0.1_eV_of_zero_in_one_or_more": 1, "their_mean_span": "0.16 eV, or 13% of the shifts' mean size"}, "clean_face's_top_atoms'_binding_energies_in_r²SCAN_eV": ["Ru bonded to 9 Ru, 0.0 Å deep: 279.65", "Ru bonded to 12 Ru, 2.0 Å deep: 280.16"], "structure": {"about": "In Å, with z along the outward normal. The atoms with lines are numbered, and the rest of the species and the slab's nearest atoms follow.", "cell_ang": [[10.788, 0.0, 0.0], [-5.394, 9.343, 0.0], [0.0, 0.0, 23.0]], "atoms": ["Ru1 0.00 0.00 0.00", "O2 -2.60 -1.46 -0.32", "C3 -0.07 1.83 -0.80", "C4 1.26 0.82 1.61", "C5 -0.83 -0.33 2.04", "C6 -2.28 -0.38 2.42", "Ru7 -0.03 -1.58 -2.26", "Ru8 -0.03 3.20 -2.44", "C -0.10 0.90 2.04", "C -0.75 2.19 2.41", "C -0.11 -1.49 1.62", "H 1.77 1.76 1.41", "H 1.91 0.01 1.93", "H -0.12 3.04 2.17", "H -1.72 2.33 1.92", "H -0.93 2.19 3.49", "H -2.86 0.43 1.97", "H -2.36 -0.28 3.51", "H -2.73 -1.32 2.13", "H -0.70 -2.38 1.42", "H 0.91 -1.67 1.93", "O -0.01 2.98 -0.32", "C -1.63 -0.83 -0.80", "C 1.55 -0.92 -0.74", "O 2.55 -1.50 -0.29", "Ru -2.79 -1.57 -2.44", "Ru 2.71 -1.56 -2.43", "Ru -1.44 0.84 -2.20", "Ru 1.35 0.82 -2.27", "Ru 1.32 3.92 -4.48", "Ru -1.39 3.91 -4.48", "Ru -0.03 1.55 -4.47", "Ru -1.39 5.47 -2.46", "Ru 1.31 5.47 -2.46", "Ru -0.03 -3.09 -4.48", "Ru 1.29 -0.74 -4.46", "Ru 1.30 -3.91 -2.44", "Ru -1.38 -3.91 -2.44", "Ru -1.36 -0.74 -4.47", "Ru -2.76 3.15 -2.44", "Ru 2.70 3.15 -2.44", "Ru -4.11 0.82 -2.44", "Ru -6.75 0.83 -2.44", "Ru -5.43 -1.53 -2.46"]}, "run_times": ["the ground state of a slab in VASP, in PBEsol and then RPBE and then r²SCAN (87 atoms): 1,735 s on 16 vCPUs (AMD EPYC).", "a core hole of a slab in VASP, in PBEsol and then RPBE and then r²SCAN, 8 runs (87 atoms): 1,756 to 2,734 s each on 16 vCPUs (AMD EPYC, Intel Xeon)."]}